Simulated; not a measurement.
{"formula": "LaY2Mg3Ir3", "space_group": "Amm2", "property": "electric field gradients and quadrupole couplings", "method": {"name": "r²SCAN", "program": "dft", "known_error": "These runs use's own PAW data, which differ from the ground state's."}, "notes": ["The gradients are for atoms at rest. Vzz is the tensor's principal value of largest size. A coupling is the size of eQVzz/h, for the isotope's tabulated quadrupole moment Q (Stone, IAEA, INDC(NDS)-0833, 2021). A site's number counts its element's sites in the structure's order.", "Spin–orbit coupling is left out, which can move the gradients at and beside Ir. In our tests it moved some heavy elements' by next to nothing, and Bi's in Bi₂Se₃ by over half."], "caution": "Some of these results are doubtful; see the notes after them.", "structure": {"cell": {"a": 4.11, "b": 12.611, "c": 7.329}, "sites": [["La", "2a", 0, 0, 0], ["Y", "4d", 0, 0.205, 0.3797], ["Mg", "2b", 0.5, 0, 0.3465], ["Mg", "4e", 0.5, 0.1228, 0.7011], ["Ir", "2a", 0, 0, 0.5776], ["Ir", "4e", 0.5, 0.1698, 0.082]], "relaxed_in": "r²SCAN", "starting_structure": "a calculated one from the Open Quantum Materials Database"}, "values": {"sites": {"La": {"Vzz_1e21_V_per_m2": -1.52, "asymmetry": 0.54, "isotope": "139La", "quadrupole_coupling_size_MHz": 7.55, "highest_NQR_line_MHz": 1.57}, "Y": {"Vzz_1e21_V_per_m2": -2.52, "asymmetry": 0.94}, "Mg1": {"Vzz_1e21_V_per_m2": 0.68, "asymmetry": 0.35, "isotope": "25Mg", "quadrupole_coupling_size_MHz": 3.26, "highest_NQR_line_MHz": 0.956}, "Mg2": {"Vzz_1e21_V_per_m2": -0.95, "asymmetry": 0.54, "isotope": "25Mg", "quadrupole_coupling_size_MHz": 4.56, "highest_NQR_line_MHz": 1.3}, "Ir1": {"Vzz_1e21_V_per_m2": -1.5, "asymmetry": 0.81, "Vzz_axis": "along c", "isotope": "191Ir", "quadrupole_coupling_size_MHz": 29.6, "highest_NQR_line_MHz": 16.3}, "Ir2": {"Vzz_1e21_V_per_m2": 15.2, "asymmetry": 0.78, "Vzz_axis": "along a", "isotope": "191Ir", "quadrupole_coupling_size_MHz": 299, "highest_NQR_line_MHz": 164}}}, "ground_state": {"method": "r²SCAN", "program": "dft", "energy_above_hull_meV_per_atom": 14, "magnetic_order": "none"}, "notes_on_the_results": {"notes": ["At Ir1, a coarser mesh of k-points changes the gradient by 14%.", "By Löwdin's projections in the DFT code, Ir1's d orbitals hold 8.62 electrons, and dxy + dx²−y² − (dxz + dyz)/2 − dz² is +0.03, with z along the axis of Vzz; Ir2's d orbitals hold 8.39 electrons, and dxy + dx²−y² − (dxz + dyz)/2 − dz² is +0.04, with z along the axis of Vzz. These counts move charge from anions to cations, so they compare only between sites with like neighbours, and to about 0.03 electron. A positive imbalance makes Vzz more positive, but uneven p orbitals, which aren't counted, often outweigh it.", "The gradient at Ir1 and Ir2 is less sure than the known error says.", "At La, Y, Mg1 and Mg2, a coarser mesh of k-points may change the gradient by up to a quarter, or by 0.04 × 10²¹ V/m² where it is small.", "Where the asymmetry is near 1, Vzz's sign and axis say little."]}, "run_times": {"this_property": ["r²SCAN single point with electric field gradients (9 atoms, 2,112 k-points): 4.0 min on 4 vCPUs (Intel Xeon).", "r²SCAN single point with electric field gradients on a coarser k-mesh as a check (9 atoms, 960 k-points): 81 s on 4 vCPUs (Intel Xeon).", "r²SCAN single point (9 atoms, 448 k-points): 45 s on 4 vCPUs (AMD EPYC).", "Together these used 24 vCPU-minutes."]}}